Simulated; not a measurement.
{"material": "amorphous Sn₅₄Zn₂₃Zr₁₄W₉ oxide", "family": "amorphous oxide semiconductors", "design": {"base": "Sn", "second": "Zr", "second_percent": 14, "third": "Zn", "third_percent": 23, "fourth": "W", "fourth_percent": 9}, "nominal_atomic_percent": {"O": 65.03, "Sn": 18.88, "W": 3.15, "Zn": 8.04, "Zr": 4.9}, "method": "One cell of this glass, which learned potentials quenched from the melt and DFT then relaxed. One cell's values scatter about the glass's. Springs kept the hot anions from pairing. So fast a quench leaves more disorder than a real glass has, and the composition may really crystallise or unmix. VASP then calculated the cells in r²SCAN+rVV10 at one k-point, without spin. A cell counts as relaxed if no force is over 0.15 eV/Å. A learned potential proposes how the ions follow a strain or a field, and directions in which it slides are pinned. That can leave one cell's modulus a fifth too high. The moduli are Voigt's averages, an upper bound. Neighbours are counted within 1.32 times the cation's usual distance to its three nearest anions, and their means are over the cations. The mean bond length averages each kind of bond's median. The formation energy is from the elements' crystals and molecules, whose runs had their own cutoff and k-meshes, with no correction. The electrons' responses are plain r²SCAN's. ε∞ is from our DFT code, by perturbation theory on a 3×3×3 mesh, with the cells as VASP had relaxed them. The ions' part of κ is VASP's, with Born charges from a finite field at one k-point. The spectrum is VASP's, of independent electrons on a 3×3×3 mesh, with the empty bands raised by HSE06's shift. Tauc's line is fitted where α is 30,000 to 200,000 per cm, and no gap is given where it ends well below the cells' lowest transitions. The index is at 633 nm, from our DFT code's ε∞, with that spectrum's dispersion.", "check_against_measurements": {"summary": "Against measurements on dense films and bulk glasses of oxides and oxynitrides, this method's mean error, and its root-mean-square error in a change, were: density 1% low and 5% (45 cases); Young's modulus 18% low and 21% (29 cases); index 1% high and 3% (34 cases); dielectric constant κ 3% low and 37% (76 cases); Tauc gap 13% low and 23% (31 cases, and 1 with no value). Over amorphous materials of all sorts, they were 1% high and 2% for 50 bond lengths, and 1% high and 13% for 53 coordination numbers. No formation energy or thermal conductivity was compared. Those cases had ε∞ from VASP's finite field at one k-point, so the index and κ with our DFT code's ε∞ haven't been compared with measurements.", "properties": {"density": {"bar": "met", "least_change_taken_as_resolved": "12%"}, "Young's modulus": {"bar": "missed, with an error in a change of 21% (23% among films), against a bar of 11% and 64% for predicting no change", "least_change_taken_as_resolved": "26%"}, "refractive index": {"bar": "missed, with an error in a change of 4.1% among films, against a bar of 3.5% and 19% for predicting no change", "least_change_taken_as_resolved": "7%"}, "dielectric constant κ": {"bar": "missed, with an error in a change of 37% (45% among films), against a bar of 15% and 90% for predicting no change", "least_change_taken_as_resolved": "57%"}, "mean bond length": {"bar": "missed, with an error in a change of 2.7% among films, against a bar of 2% and 22% for predicting no change", "least_change_taken_as_resolved": "4%"}, "mean coordination number": {"bar": "missed, with an error in a change of 13% (15% among films), against a bar of 10% and 69% for predicting no change", "least_change_taken_as_resolved": "17%"}}}, "atoms_in_the_cell": {"O": 65, "Sn": 19, "W": 3, "Zn": 8, "Zr": 5}, "density_g_per_cm3": 6.276, "youngs_modulus_gpa": 120.174, "mean_coordination": 5.571, "mean_bond_length_angstrom": 2.048, "formation_energy_ev_per_atom": -2.059, "static_dielectric_constant": 14.814, "refractive_index": 2.112, "tauc_gap_ev": 3.255, "bulk_modulus_gpa": 104.469, "shear_modulus_gpa": 45.928, "electronic_dielectric_constant": 4.271, "hse06_gap_between_levels_at_gamma_ev": 3.088, "failures": [], "structure_from_the_learned_potential": {"cubic_cell_side_angstrom": 10.821, "positions_angstrom": {"O": [[10.236, 8.24, 1.075], [5.741, 4.826, 7.957], [0.41, 4.95, 9.77], [4.063, 9.962, 10.371], [8.633, 10.06, 9.398], [9.335, 0.194, 2.236], [0.11, 8.133, 9.274], [9.908, 0.749, 7.331], [3.325, 4.237, 4.814], [6.729, 3.482, 10.656], [1.402, 7.223, 5.922], [0.635, 4.879, 4.037], [9.252, 8.769, 7.281], [8.817, 3.681, 3.383], [5.108, 8.155, 1.337], [8.049, 6.324, 3.075], [0.135, 7.576, 3.616], [6.448, 5.8, 0.775], [7.795, 9.169, 2.196], [4.024, 10.054, 2.609], [3.721, 4.387, 10.21], [4.915, 2.115, 1.578], [6.013, 4.37, 2.945], [0.729, 9.602, 6.722], [8.693, 2.477, 1.048], [8.087, 7.94, 10.694], [8.831, 6.297, 8.75], [1.357, 9.727, 2.147], [6.127, 9.444, 8.809], [4.385, 2.316, 7.029], [2.192, 8.224, 0.352], [5.84, 2.95, 5.03], [5.297, 5.987, 5.682], [2.996, 3.738, 1.969], [7.118, 0.77, 6.35], [2.78, 7.313, 2.846], [3.972, 10.702, 6.768], [0.879, 6.193, 1.324], [9.149, 6.387, 5.595], [2.4, 1.017, 1.083], [1.962, 2.627, 9.256], [1.865, 10.552, 8.795], [9.161, 1.336, 4.538], [3.829, 1.509, 4.103], [5.764, 7.274, 3.433], [6.713, 1.3, 8.994], [10.796, 10.632, 10.559], [9.571, 2.721, 8.974], [0.348, 4.505, 6.981], [4.1, 8.585, 4.877], [6.768, 7.418, 7.149], [0.797, 1.58, 3.676], [8.296, 3.469, 6.702], [3.507, 8.061, 7.775], [1.93, 10.323, 4.755], [0.403, 3.07, 1.385], [3.116, 5.198, 7.28], [7.455, 8.769, 4.921], [4.274, 1.436, 9.611], [9.96, 9.72, 4.7], [1.483, 1.695, 6.649], [5.129, 6.819, 9.548], [6.594, 10.733, 0.501], [6.382, 0.41, 3.845], [9.132, 5.17, 0.682]], "Sn": [[1.695, 5.205, 5.694], [7.036, 7.428, 1.641], [3.381, 2.615, 0.282], [8.196, 10.331, 3.923], [8.179, 1.754, 7.747], [4.445, 3.29, 3.269], [7.873, 8.183, 8.621], [2.389, 0.467, 3.085], [8.984, 9.882, 0.594], [4.725, 4.123, 6.324], [2.942, 1.299, 7.999], [5.637, 4.906, 9.971], [10.553, 9.966, 8.532], [5.287, 0.995, 5.595], [1.963, 10.183, 10.81], [4.92, 6.757, 7.556], [9.924, 2.086, 2.655], [10.357, 8.058, 5.739], [10.014, 3.538, 10.697]], "W": [[4.257, 8.269, 3.077], [0.926, 7.868, 2.053], [5.673, 0.033, 9.796]], "Zn": [[3.998, 7.976, 10.51], [9.662, 5.485, 3.782], [2.156, 4.644, 8.956], [7.847, 2.877, 4.911], [1.345, 4.546, 2.299], [5.59, 0.423, 2.112], [0.346, 2.755, 7.843], [9.266, 5.096, 7.274]], "Zr": [[7.116, 6.93, 5.025], [7.478, 4.176, 1.622], [2.7, 9.093, 6.328], [10.178, 6.658, 10.298], [0.223, 0.545, 5.464]]}}, "structure_relaxed_by_dft": {"cubic_cell_side_angstrom": 10.849, "positions_angstrom": {"O": [[10.274, 8.262, 1.06], [5.729, 4.841, 7.979], [0.401, 4.948, 9.787], [4.077, 9.98, 10.422], [8.679, 10.079, 9.423], [9.37, 0.208, 2.22], [0.117, 8.141, 9.28], [9.91, 0.72, 7.332], [3.332, 4.261, 4.812], [6.794, 3.532, 10.678], [1.392, 7.241, 5.928], [0.639, 4.88, 4.045], [9.285, 8.765, 7.3], [8.835, 3.711, 3.412], [5.126, 8.186, 1.364], [8.065, 6.332, 3.069], [0.112, 7.583, 3.612], [6.463, 5.829, 0.783], [7.855, 9.186, 2.204], [4.03, 10.071, 2.639], [3.751, 4.393, 10.238], [4.913, 2.118, 1.571], [5.999, 4.385, 2.938], [0.721, 9.629, 6.73], [8.694, 2.51, 1.081], [8.114, 7.956, 10.72], [8.847, 6.311, 8.776], [1.364, 9.734, 2.166], [6.148, 9.461, 8.855], [4.37, 2.34, 7.028], [2.191, 8.239, 0.347], [5.859, 2.971, 5.047], [5.321, 6.004, 5.701], [2.986, 3.742, 1.96], [7.123, 0.803, 6.381], [2.779, 7.332, 2.858], [3.989, 10.739, 6.775], [0.906, 6.209, 1.303], [9.163, 6.402, 5.594], [2.404, 1.009, 1.081], [1.982, 2.629, 9.307], [1.89, 10.574, 8.806], [9.176, 1.34, 4.543], [3.842, 1.516, 4.098], [5.791, 7.309, 3.45], [6.746, 1.293, 9.045], [10.843, 10.64, 10.583], [9.618, 2.659, 9.033], [0.334, 4.517, 6.978], [4.095, 8.579, 4.908], [6.784, 7.455, 7.166], [0.788, 1.57, 3.679], [8.321, 3.476, 6.758], [3.509, 8.066, 7.786], [1.94, 10.375, 4.782], [0.387, 3.081, 1.387], [3.102, 5.195, 7.293], [7.511, 8.795, 4.932], [4.286, 1.425, 9.627], [9.992, 9.754, 4.708], [1.469, 1.706, 6.691], [5.155, 6.849, 9.572], [6.62, 10.734, 0.516], [6.396, 0.385, 3.861], [9.168, 5.206, 0.689]], "Sn": [[1.694, 5.225, 5.705], [7.055, 7.461, 1.648], [3.38, 2.616, 0.273], [8.23, 10.358, 3.916], [8.207, 1.747, 7.787], [4.438, 3.301, 3.265], [7.896, 8.206, 8.643], [2.387, 0.466, 3.089], [9.027, 9.901, 0.593], [4.726, 4.149, 6.331], [2.952, 1.31, 8.017], [5.664, 4.933, 9.995], [10.59, 9.981, 8.545], [5.302, 1.017, 5.603], [1.98, 10.2, 10.824], [4.942, 6.784, 7.575], [9.937, 2.107, 2.672], [10.375, 8.079, 5.735], [10.013, 3.552, 10.733]], "W": [[4.264, 8.289, 3.102], [0.936, 7.882, 2.05], [5.685, 0.03, 9.838]], "Zn": [[4.017, 7.984, 10.566], [9.706, 5.527, 3.767], [2.172, 4.657, 8.993], [7.881, 2.899, 4.953], [1.338, 4.562, 2.298], [5.602, 0.427, 2.119], [0.348, 2.792, 7.886], [9.293, 5.128, 7.277]], "Zr": [[7.129, 6.955, 5.033], [7.504, 4.223, 1.653], [2.704, 9.131, 6.359], [10.204, 6.671, 10.317], [0.219, 0.556, 5.485]]}}, "run_times": ["r²SCAN response to a field in our DFT code, 4 runs (100 atoms): 30 to 32 s each on one H100."]}